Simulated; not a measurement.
{"formula": "SrMgPd2Al", "space_group": "I-4m2", "property": "orbital make-up of the electronic states", "method": {"name": "r²SCAN, with Löwdin's projections of the states", "program": "our DFT code", "known_error": "In our tests on 61 crystals, our DFT code and VASP agreed within 0.05 eV on a centre and 1 point on a share nine times in ten, but another choice of orbitals often changes a share by 10 to 60% of itself, and typically moves a centre by 0.1 eV, or by 0.3 for an early metal's d and 0.7 for a metal's p."}, "notes": ["Our DFT code projects the states on free atoms' orbitals, made orthogonal by Löwdin's method, and our own script averages over energy, so counts and shares are approximate.", "A shell's centre is the mean energy of the middle 80% of its filled states, over all its element's atoms, and its marks are the means around their 10% and 90% points. Its count includes its share of the bonds, so a formally empty shell has one too.", "Energies are from the Fermi level, and states are counted down to −12 eV, or −17 for Al 3p. A shell may have gaps between its marks, so its centre is a mean and needn't be a level. Weight in a distant band can pull a mark far out, and the centre too.", "Densities of states are of both spins, and are converged to about 5%, except beside narrow peaks and in dips. Those at the Fermi level are averaged over about 0.1 eV, so beside a steep edge they take in its tail.", "The rest of the states lies in shells that aren't named, such as most elements' outer s, or in no orbital, as between the atoms. Most metals' empty p shells aren't projected on, so their neighbours' counts and shares take in part of that weight.", "The empty d shell of Sr is projected on for the shares, and not for the counts.", "The d shell of Sr is wide enough to take in part of the neighbours' states, so its weight at the Fermi level can be too high."], "values": {"filled_shells": {"Pd 4d": {"electrons_per_atom": 9.6, "centre_eV": -3.31, "lower_mark_eV": -4.2, "upper_mark_eV": -2.4}, "Al 3p": {"electrons_per_atom": 2.5, "centre_eV": -2.8, "lower_mark_eV": -4.9, "upper_mark_eV": -0.4}}, "states_at_the_fermi_level_per_eV_per_atom": 0.41, "mean_states_per_eV_per_atom_in_ranges_from_the_fermi_level": {"−1.5 to 0 eV": 0.35, "−0.3 to 0 eV": 0.42, "0 to 0.3 eV": 0.44, "0 to 1.5 eV": 0.5}, "shares_at_the_fermi_level_percent": {"Al 3p": 30, "Sr 4d": 21, "Pd 4d": 16, "the rest": 33}, "states_at_the_fermi_level_per_eV_per_atom_of_its_element": {"Sr 4d": 0.43, "Pd 4d": 0.16, "Al 3p": 0.62}}, "structure": {"cell": {"a": 4.283, "c": 11.442}, "sites": [["Sr", "2a", 0, 0, 0], ["Mg", "2c", 0, 0.5, 0.25], ["Pd", "4e", 0, 0, 0.3791], ["Al", "2d", 0, 0.5, 0.75]], "relaxed_in": "r²SCAN", "starting_structure": "a calculated one from the Alexandria database"}, "ground_state": {"method": "r²SCAN", "program": "our DFT code", "energy_above_hull_meV_per_atom": 45, "magnetic_order": "none"}, "notes_on_the_results": {"notes": ["Within 1.5 eV of the Fermi level the density of states, per eV and atom and averaged over about 0.1 eV, is highest (0.57) at +0.95 eV. Within 1.5 eV of the Fermi level it is lowest (0.26) at −0.95 eV."]}, "run_times": {"this_property": ["Our DFT code, r²SCAN single point with density of states, 2 runs (5 atoms, 9×9×9 k-mesh, 16×16×16 k-mesh for the density of states): 44 to 57 s each on 4 vCPUs (AMD EPYC).", "Of these, the runs added for the analysis of the shells (methods run: r²SCAN) used 2.9 vCPU-minutes.", "Of these, the runs added for the analysis of the Fermi level (methods run: r²SCAN) used 3.8 vCPU-minutes.", "A calculation may also rest on runs that weren't added for it."]}}